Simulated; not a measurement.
{"formula": "AgNiRuF6", "space_group": "P-31c", "property": "magnetic ground state among collinear orders", "method": {"name": "r²SCAN+U (U = 2.4 eV on Ni)", "program": "dft", "known_error": "On oxides and halides with a U in our tests, it told rightly whether a magnet has a net moment or is an antiferromagnet in 158 of 184, missed measured ordered moments by 0.3 μB on average, and gave an order to 10 of 11 that really have none. Its competing phases and elements may have used one too. Put on one zero, their energies agreed within 0.13 meV per atom in nine of ten, but about one magnetic run in fifty ended in another state."}, "notes": ["The moments are spins alone, and a site's is that within a sphere whose radius is about 0.4 of its atom's shortest bond. That holds only a third to three quarters of a 4d or 5d ion's spin."], "caution": "Some of these results are doubtful; see the notes after them.", "structure": {"cell": {"a": 5.315, "c": 10.381}, "sites": [["Ag", "2b", 0, 0, 0], ["Ni", "2c", "1/3", "2/3", 0.25], ["Ru", "2d", "2/3", "1/3", 0.25], ["F", "12i", 0.0012, 0.3558, 0.6485]], "relaxed_in": "r²SCAN+U (U = 2.4 eV on Ni)", "starting_structure": "a calculated one from the Alexandria database"}, "values": {"magnetic_order": "ferromagnetic", "kind_of_order_is_decided_in_this_method": false, "net_moment_μB_per_formula_unit": 3.0, "magnetisation_T": 0.28, "site_moments_μB": {"Ni": 1.75, "Ru": 0.66, "F": 0.04}, "list_of_orders": [{"order": "spins opposed in none of the Ni–Ru pairs at 3.07 Å and all at 5.19 Å", "energy_meV_per_magnetic_atom": -0.1}, {"order": "spins opposed in none of the Ni–Ru pairs at 3.07 Å and half at 5.19 Å", "energy_meV_per_magnetic_atom": 0.0}, {"order": "spins opposed in 1/3 of the Ni–Ru pairs at 3.07 Å and all at 5.19 Å", "energy_meV_per_magnetic_atom": 0.0}, {"order": "spins opposed in 1/3 of the Ni–Ru pairs at 3.07 Å and half at 5.19 Å", "energy_meV_per_magnetic_atom": 0.0}, {"order": "parallel spins", "energy_meV_per_magnetic_atom": 0}, {"order": "spins opposed in all of the Ni–Ru pairs at 3.07 Å and half at 5.19 Å", "energy_meV_per_magnetic_atom": 0.3}, {"order": "Ni opposed to Ru (spins opposed in all of the Ni–Ru pairs at 3.07 Å and all at 5.19 Å)", "energy_meV_per_magnetic_atom": 0.3}]}, "ground_state": {"method": "r²SCAN+U", "program": "dft", "energy_above_hull_meV_per_atom": 56}, "notes_on_the_results": {"notes": ["By their coarse meshes of k-points, the list's energies can be several meV off.", "The lowest orders that were compared lie within 1 meV per magnetic atom of each other, so in this method the crystal would order only below about 10 K, if at all, unless other pairs of spins couple more strongly.", "The magnetic order is undecided, since the lowest states are too close to rank with confidence. One of them has opposed spins and no net moment, and the values are for another.", "No state is clearly lower than this one, of those found from 15 collinear starts. The list's distances and energies, per Ni or Ru atom, are from rougher runs with fewer k-points, on the structure relaxed from parallel spins. With the full k-points, and relaxed only where that promised a gain, the best other state lies 0.1 meV per Ni or Ru atom lower. That is so slight that parallel spins are shown by convention. The gap depends on the order: in r²SCAN+U and on the same k-points, another state, with opposed spins and no net moment, has a gap that is 0.06 eV wider. The list leaves out further states, from 0.0 up.", "The crystal has moments on Ru, which has no U, and in our tests on such compounds the gap in r²SCAN+U was typically a third of HSE06's.", "The ground state leaves out spin–orbit coupling, which is strong on Ru, and can change or remove the moments, and with them the order and any gap."]}}